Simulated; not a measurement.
{"formula": "Ca3Zr2O7", "space_group": "Cmcm", "property": "surface energy and band edges", "of": {"face": "(1 1 0)", "termination": "Ca, with ZrO4 at 1.11 Å beneath it as cut"}, "method": {"name": "r²SCAN on a slab, with HSE06 for the band edges that are marked so", "program": "dft", "known_error": "In our tests on ten faces, ionisation energies were on average 0.4 eV off in HSE06 and 0.8 in r²SCAN, and up to 1.1 and 1.7 too low (MgO), and seven faces' affinities 0.3 and 0.4 eV off on average, and up to 0.9 and 1.2; the surface energy is untested."}, "notes": ["The band edges are the crystal's own, and leave out the face's states in the gap.", "The cut isn't flat, but goes round some atoms.", "The cut breaks 13.5 Ca–O (2.25 to 2.93 Å) and 6.7 Zr–O (2.08 Å) bonds per nm², besides 6.7 Ca–O (3.05 Å) contacts, for the two new faces together.", "The slab is bare and stoichiometric. A learned potential (PET-OMat) chose its cut and starting positions, from which r²SCAN relaxed it, with its middle held. A reconstruction may have been missed.", "The remaining notes are on the crystal's structure and ground state.", "The gap in r²SCAN is typically 20 to 30% too narrow, by our tests."], "caution": "Some of these results are doubtful; see the notes after them.", "values": {"surface_energy_J_per_m2": 1.67, "ionisation_energy_eV": 4.62, "electron_affinity_eV": 0.56, "ionisation_energy_hse06_eV": 5.22, "electron_affinity_hse06_eV": 0.18, "gap_at_face_eV": 3.21, "filled_surface_states_above_valence_top_eV": 0.41, "empty_surface_states_below_conduction_bottom_eV": 0.43, "tensile_surface_stress_averaged_over_directions_N_per_m": 0.3, "outer_atoms_move_out_from_slab_middle_A": {"Ca": -0.29}}, "structure": {"cell": {"a": 19.847, "b": 5.753, "c": 5.738}, "sites": [["Ca", "4c", 0, 0.2217, 0.25], ["Ca", "8g", 0.1923, 0.2435, 0.25], ["Zr", "8g", 0.1014, 0.745, 0.25], ["O", "4c", 0, 0.6296, 0.25], ["O", "8e", 0.0763, 0, 0], ["O", "8e", 0.3726, 0, 0], ["O", "8g", 0.2008, 0.8529, 0.25]], "relaxed_in": "r²SCAN", "starting_structure": "a calculated one from the Materials Project", "slab": {"atoms": 72, "thickness_A": 16.6, "surface_cell": {"a": 5.74, "b": 10.33, "gamma": 90.0}}}, "ground_state": {"method": "r²SCAN", "program": "dft", "energy_above_hull_meV_per_atom": 61, "magnetic_order": "none"}, "notes_on_the_results": {"notes": ["Relaxed in a learned potential, the crystal itself gains a little by distorting, which may have lowered this surface energy by up to 0.14 J/m².", "The lowest of the face's empty states lies only 0.99 eV under the vacuum level, and so may reach well outside the face.", "The surface stress isn't converged with thickness: a thinner slab gives 0.6 N/m.", "The remaining notes are on the crystal's structure and ground state.", "Another structure of this formula, one built by analogy in space group Cmc2_1, lies 37 meV per atom below the crystal."]}, "run_times": {"this_property": ["The learned potential PET-OMat, first guess at the structure, which DFT may not use (24 atoms): 9 s on 4 vCPUs (Intel Xeon).", "The learned potential PET-OMat, screening and relaxations of candidate slabs, 5 runs: from 85 s (at most 128 atoms, 1 face) to 11 min (at most 128 atoms, 12 faces) on 16 vCPUs, summing to 24 min.", "r²SCAN relaxation in a fixed cell, 6 runs (cell with vacuum): from 19 s (48 atoms, 6 k-points, 6 steps) to 2.4 min (144 atoms, 4 k-points, 9 steps) on 16 vCPUs (AMD EPYC), summing to 6.1 min.", "r²SCAN single point, 9 runs (cell with vacuum): from 11 s (48 atoms, 6 k-points) to 95 s (144 atoms, 6 k-points) on 16 vCPUs (AMD EPYC), summing to 5.0 min.", "r²SCAN single point (24 atoms, 40 k-points): 14 s on 4 vCPUs (AMD EPYC).", "r²SCAN single point (24 atoms, 54 k-points): 17 s on 16 vCPUs (AMD EPYC).", "r²SCAN single point (24 atoms, 42 k-points): 16 s on 4 vCPUs (Intel Xeon 6975P-C).", "r²SCAN single point with band energies, 3 runs (cell with vacuum): from 61 s (72 atoms, 8 k-points, bands at 18 k-points) to 3.0 min (144 atoms, 6 k-points, bands at 17 k-points) on 16 vCPUs, summing to 6.8 min.", "r²SCAN single point with band energies, 2 runs (24 atoms, bands at 1 k-point): 8 s (20 k-points) and 8 s (24 k-points) on 4 vCPUs (AMD EPYC).", "HSE06 single point with band energies (24 atoms, 20 k-points, bands at 1 k-point): 20 s on 16 vCPUs (AMD EPYC).", "HSE06 single point, 3 runs (cell with vacuum): from 62 s (48 atoms, 6 k-points) to 2.1 min (72 atoms, 4 k-points) on 16 vCPUs (AMD EPYC), summing to 4.8 min.", "Together these used 13 vCPU-hours.", "These runs were for 3 cuts of its faces together."]}}